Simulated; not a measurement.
{"title": "On fluorinated monoclinic HfO₂(-111), with 18.3 F per nm², AlCl(CH₃)₂ hands one Cl to one Hf atom, and leaves with one of the surface's halogen atoms", "sort": "barrier of a ligand exchange", "process": "A model of a step in thermal atomic layer etching. Materials and reagents are varied systematically, so this pair needn't be a known or workable etch.", "equation": "F* + AlCl(CH₃)₂ → Cl* + AlF(CH₃)₂", "notation": "A star marks what is bound to the surface. Each gas is the one written molecule, though some would condense or form dimers, as those of Al and Ga do strongly.", "surface": "fluorinated monoclinic HfO₂(-111), with 18.3 F per nm². The reacting atom is one of the top Hf atoms, chosen for its bonds to F. It starts with 5 F and 3 O as neighbours, of which 1 F is terminal. Only paths that hand the ligand to that atom were searched.", "series": [{"series": "On fluorides and fluorinated surfaces, AlCl(CH₃)₂ hands one Cl to a metal atom, and leaves with one of the surface's halogen atoms", "what_changes": "the surface", "here": "fluorinated monoclinic HfO₂(-111), with 18.3 F per nm²"}, {"series": "On fluorinated monoclinic HfO₂(-111), with 18.3 F per nm², a reagent hands one Cl to one Hf atom, and leaves with one of the surface's halogen atoms", "what_changes": "the reagent", "here": "AlCl(CH₃)₂"}, {"series": "On fluorinated monoclinic HfO₂(-111), with 18.3 F per nm², a compound of Al hands one Cl to one Hf atom, and leaves with one of the surface's halogen atoms", "what_changes": "the ligands that stay", "here": "AlCl(CH₃)₂"}, {"series": "On fluorinated monoclinic HfO₂(-111), with 18.3 F per nm², Al(CH₃)₂L hands one L to one Hf atom, and leaves with one of the surface's halogen atoms", "what_changes": "the ligand L", "here": "Cl"}, {"series": "On fluorinated monoclinic HfO₂(-111), with 18.3 F per nm², AlCl(CH₃)₂ hands one Cl after another to one Hf atom", "what_changes": "the number that the atom has already", "here": 0}], "method": {"slab": "The slab was cut from the bulk crystal, with 3 trilayers, of which the lowest is held. Some of the top layer's O were each exchanged for two F, at places that were sought with the learned potential PET-MAD and ranked in r²SCAN+rVV10. That layer is an oxyfluoride, with about a quarter of the F below the surface. Its back has the same ending, which is held too. For this record DFT relaxed all but the 48 held atoms of the slab's 132 (Hf₃₆O₄₈F₄₈), in a periodic cell of 11.87 by 12.09 Å at 114° (1.31 nm²) that is 27.5 Å high.", "dft": "Plane-wave PAW DFT, with a cutoff of 570 eV (around which the plane waves fade out), the Γ point alone, Gaussian smearing of 0.02 eV and a dipole correction. Each gas is one molecule in a box, at the same cutoff. Structures were converged on r²SCAN+rVV10's own forces, to 0.03 eV/Å unless a doubt says otherwise, by our optimiser, in which a learned potential only chooses the next point. Each energy is then a single point with a search for lower electronic states, magnetic ones included. The values in HSE06-D3(BJ), rev-vdW-DF2, RPBE and ωB97M-V are such single points on r²SCAN+rVV10's structures, and not those methods' own minima or saddles. RPBE has no dispersion term, so can put a state that dispersion binds, as it does a large adsorbed molecule, far too high.", "search": "Paths were searched with the potential PET-MAD (PET-MAD-S 1.6, learned from r²SCAN without spin), with D3(BJ) added. From 15 choices of reacting atoms it relaxed 418 poses with the bonds half made, tried to climb from 71 of them to saddles, and drove the bonds from 30 other starts, and found 70 paths, repeats included. The choices were of these sorts: Al goes to a terminal F of the same Hf atom; Al goes to a terminal F that isn't bonded to that Hf atom; Al goes to a bridging F of the same Hf atom; Al goes to a bridging F that isn't bonded to that Hf atom. 3 of the lowest paths were then tried in the DFT run that was kept. The record gives one that runs downhill from the gas if there is one, and otherwise the lowest, preferring those without side reactions. Each saddle has a negative curvature in DFT, and was followed down on both sides. A lower path, or another reaction altogether, may exist. Any barrier between the gas and the path's start wasn't searched for in DFT. Where a path's products lie above its saddle, it was ranked mostly by their energy in the potential. The potential also searched for deeper bound states, from about 30 starts in which the ligand had already passed.", "zero_point_terms": "They are harmonic, from the vibrations of 14 atoms at and around the reacting bonds, with all the others held.", "warnings": "The optimiser's points go through the program's interface for dynamics, which can warn of a trajectory's energy whenever the search jumps to an unrelated structure. A real change of electronic state at a given structure shows against its single point, and is then listed as a doubt."}, "known_errors": ["This sort missed our check against the temperatures at which chlorosilanes begin to exchange Cl for F on fluoride powders, which tests only an order. Over 14 cases, the path's highest point over the free reagent in r²SCAN+rVV10 put 16 of 22 like pairs (73%) in the measured order, where the mark was 75% and chance gives 50%. No other reagent or sort of surface was tested. Si(CH₃)₄, which doesn't react, lay above SiCl₄ on 5 of the 5 fluorides that have both values, where the mark was 5 of 6. No single step's measured barrier was found.", "A search with twice the effort and another seed led DFT to a highest saddle or a product over 0.1 eV lower in 8 of 28 repeated cases (by up to 1.19 eV), and to another sort of outcome in 3. On bare oxides alone, it found a lower one in 4 of 7. A finer k-mesh changed 14 cases' energies by 0.003 eV on average (0.4% of their mean size), and by at most 0.01.", "Molecules and crystals passed our check of the changes between like cases, against measured or tabulated enthalpies, which include the vibrations that these energies lack. r²SCAN+rVV10's mean errors, with their shares of the enthalpies' mean size, were 0.17 eV (5%) for 19 sublimations of halides, 0.10 eV (9%) for 13 gaseous dimers and adducts, 0.31 eV (33%) for 9 gas reactions that each exchange two to four F for Cl (half of it from InF₃ alone) and 0.33 eV (35%) for 4 reactions that form gaseous acetylacetonates. In the first two groups its values mostly lie above the enthalpies. On r²SCAN+rVV10's structures the four shares were 4, 8, 50 and 52% in HSE06-D3(BJ); 11, 10, 39 and 46% in rev-vdW-DF2; 43, 42, 41 and 53% in RPBE; 4, 5, 35 and 24% in ωB97M-V.", "Energies are electronic ones, extrapolated to no smearing, with no zero-point, thermal or entropy terms and no spin–orbit coupling. They hold for this slab and coverage, and the slab's size wasn't varied for this case."], "doubts": ["Some of these results are doubtful; see the notes after them."], "reacting_bonds": {"site_and_mechanism": "Al goes to a bridging F that isn't bonded to that Hf atom", "bonds_to_form": ["Cl134–Hf112", "Al133–F125"], "bonds_to_break": ["Al133–Cl134"], "bonds_free_to_break_or_stay": ["F125–Hf104", "F125–Hf106"]}, "outcome": "One saddle was found on the path. This path's largest rise is from the adsorbed complex to the products apart. Off this path, a larger rise is the leaving molecule's desorption (with any later settling of the surface), after the exchange, from the most strongly bound state that a separate search found.", "values": [{"quantity": "barrier", "definition": "The energy of the saddle less that of the adsorbed complex. The path itself starts 0.04 eV above the latter, and no barrier between those two was calculated.", "eV": {"r²SCAN+rVV10": 0.75, "HSE06-D3(BJ)": 0.86, "rev-vdW-DF2": 0.75, "RPBE": 0.92, "ωB97M-V": 0.71}, "agreement": "The slab's 4 methods with dispersion span 0.15 eV, or 20% of r²SCAN+rVV10's value.", "zero_point_term_to_add_eV": {"r²SCAN+rVV10": -0.01}}, {"quantity": "saddle's energy from the gas", "definition": "The energy of the saddle less that of the reactants apart. It's negative where the saddle lies below the gas's level.", "eV": {"r²SCAN+rVV10": -0.71, "HSE06-D3(BJ)": -0.72, "rev-vdW-DF2": -0.41, "RPBE": 0.93, "ωB97M-V": -0.79}, "agreement": "The slab's 4 methods with dispersion agree on the sign, and span 0.38 eV, or 54% of r²SCAN+rVV10's value. RPBE, without dispersion, has the opposite sign to r²SCAN+rVV10.", "zero_point_term_to_add_eV": {"r²SCAN+rVV10": 0.05}}, {"quantity": "reverse barrier", "definition": "The energy of the saddle less that of the path's end.", "eV": {"r²SCAN+rVV10": 0.34, "HSE06-D3(BJ)": 0.36, "rev-vdW-DF2": 0.32, "RPBE": 0.34, "ωB97M-V": 0.3}, "agreement": "The slab's 4 methods with dispersion span 0.06 eV, or 18% of r²SCAN+rVV10's value.", "zero_point_term_to_add_eV": {"r²SCAN+rVV10": -0.01}}, {"quantity": "largest rise", "definition": "Each method's own largest rise from one state to a later one, between the reactants and the products, among the path's states that it calculated. In r²SCAN+rVV10 it's from the adsorbed complex to the products apart.", "eV": {"r²SCAN+rVV10": 1.59, "HSE06-D3(BJ)": 1.59, "rev-vdW-DF2": 1.26, "RPBE": 0.93, "ωB97M-V": 1.61}, "agreement": "The slab's 4 methods with dispersion span 0.35 eV, or 22% of r²SCAN+rVV10's value.", "zero_point_term_to_add_eV": {"r²SCAN+rVV10": -0.07}}, {"quantity": "adsorption energy", "definition": "The energy of the adsorbed complex less that of the reactants apart. It's negative where the gas binds. That state is a chemically bound adduct, with Al133–F127 formed. Only places near the reacting sites were searched.", "eV": {"r²SCAN+rVV10": -1.47, "HSE06-D3(BJ)": -1.58, "rev-vdW-DF2": -1.16, "RPBE": 0.01, "ωB97M-V": -1.5}, "agreement": "The slab's 4 methods with dispersion agree on the sign, and span 0.42 eV, or 29% of r²SCAN+rVV10's value.", "zero_point_term_to_add_eV": {"r²SCAN+rVV10": 0.06}}, {"quantity": "reaction energy", "definition": "The energy of the products apart less that of the reactants apart. It's negative where the step releases energy. The surface after was relaxed from this path's end, and may not be in its lowest form.", "eV": {"r²SCAN+rVV10": 0.13, "HSE06-D3(BJ)": 0.01, "rev-vdW-DF2": 0.09, "RPBE": 0.25, "ωB97M-V": 0.11}, "agreement": "The slab's 4 methods with dispersion agree on the sign, and span 0.12 eV, or 92% of r²SCAN+rVV10's value. RPBE, without dispersion, has the same sign as r²SCAN+rVV10.", "zero_point_term_to_add_eV": {"r²SCAN+rVV10": -0.01}}, {"quantity": "reaction energy before anything leaves", "definition": "The energy of the path's end less that of the reactants apart.", "eV": {"r²SCAN+rVV10": -1.05, "HSE06-D3(BJ)": -1.08, "rev-vdW-DF2": -0.73, "RPBE": 0.59, "ωB97M-V": -1.09}, "agreement": "The slab's 4 methods with dispersion agree on the sign, and span 0.36 eV, or 34% of r²SCAN+rVV10's value. RPBE, without dispersion, has the opposite sign to r²SCAN+rVV10.", "zero_point_term_to_add_eV": {"r²SCAN+rVV10": 0.06}}, {"quantity": "desorption energy of what leaves", "definition": "The energy of the products apart less that of the path's end. It includes the surface's relaxation afterwards, and no barrier to it was searched for.", "eV": {"r²SCAN+rVV10": 1.18, "HSE06-D3(BJ)": 1.08, "rev-vdW-DF2": 0.83, "RPBE": -0.33, "ωB97M-V": 1.2}, "agreement": "The slab's 4 methods with dispersion agree on the sign, and span 0.37 eV, or 31% of r²SCAN+rVV10's value. RPBE, without dispersion, has the opposite sign to r²SCAN+rVV10.", "zero_point_term_to_add_eV": {"r²SCAN+rVV10": -0.07}}, {"quantity": "energy of the deepest bound state that a separate search found", "definition": "From the reactants apart. The potential proposed it, and DFT relaxed it. The way into it wasn't calculated. In it the exchange is done, and the molecule that is to leave is still adsorbed. It has the bonds Hf104–Cl134 2.37, Hf105–F125 2.12, F125–Al133 1.83, F131–Al133 1.88, Al133–C135 1.93 and Al133–C139 1.93 Å.", "eV": {"r²SCAN+rVV10": -1.73, "HSE06-D3(BJ)": -1.81, "rev-vdW-DF2": -1.37, "RPBE": -0.13, "ωB97M-V": -1.76}, "agreement": "The slab's 4 methods with dispersion agree on the sign, and span 0.44 eV, or 25% of r²SCAN+rVV10's value. RPBE, without dispersion, has the same sign as r²SCAN+rVV10."}, {"quantity": "rise from that state", "definition": "The energy of the leaving gas and the surface after the step, less that state's. It is the leaving molecule's desorption (with any later settling of the surface), after the exchange, from the most strongly bound state that a separate search found. It matters only if the molecule reaches that state. The other values count from the path's own states.", "eV": {"r²SCAN+rVV10": 1.85, "HSE06-D3(BJ)": 1.82, "rev-vdW-DF2": 1.46, "RPBE": 0.38, "ωB97M-V": 1.87}, "agreement": "The slab's 4 methods with dispersion span 0.41 eV, or 22% of r²SCAN+rVV10's value."}], "rate_constants": {"about": "log₁₀ of rates in s⁻¹ over one saddle at one site, by harmonic transition-state theory. Each takes its method's energies, and r²SCAN+rVV10's quantum vibrations of the atoms that the zero-point terms cover, with those under 50 cm⁻¹ raised to that. The spread is that of the methods with dispersion. It isn't the whole error, since tunnelling, other paths, anharmonic motion and the other atoms' entropy are left out. None is given where a barrier is too low for the theory, or from a molecule that the method binds by under 3kT. They haven't been checked against measurements, and aren't rates of growth or etching.", "tables": [{"of": "From the gas over the saddle. It's for a free site and an ideal gas at 1 Torr, and holds while adsorbed molecules mostly desorb again. None is given where they would mostly fill the site. The products lie above this saddle, so the whole step can be far slower.", "rates": [{"celsius": 150, "log10_per_second": {"r²SCAN+rVV10": null, "HSE06-D3(BJ)": null, "rev-vdW-DF2": 3.0, "RPBE": -12.9, "ωB97M-V": null}}, {"celsius": 250, "log10_per_second": {"r²SCAN+rVV10": null, "HSE06-D3(BJ)": null, "rev-vdW-DF2": 2.2, "RPBE": -10.6, "ωB97M-V": null}}, {"celsius": 350, "log10_per_second": {"r²SCAN+rVV10": 4.2, "HSE06-D3(BJ)": 4.2, "rev-vdW-DF2": 1.8, "RPBE": -9.1, "ωB97M-V": null}}]}, {"of": "From the adsorbed complex over the saddle. The molecule can desorb instead, so this doesn't rank gases by how readily they react. The products lie above this saddle, so the whole step can be far slower.", "rates": [{"celsius": 150, "log10_per_second": {"r²SCAN+rVV10": 3.5, "HSE06-D3(BJ)": 2.2, "rev-vdW-DF2": 3.5, "RPBE": null, "ωB97M-V": 4.0}, "spread_in_decades": 1.8}, {"celsius": 250, "log10_per_second": {"r²SCAN+rVV10": 5.2, "HSE06-D3(BJ)": 4.1, "rev-vdW-DF2": 5.2, "RPBE": null, "ωB97M-V": 5.6}, "spread_in_decades": 1.5}, {"celsius": 350, "log10_per_second": {"r²SCAN+rVV10": 6.3, "HSE06-D3(BJ)": 5.4, "rev-vdW-DF2": 6.3, "RPBE": null, "ωB97M-V": 6.7}, "spread_in_decades": 1.3}]}, {"of": "Backwards from the path's end over the saddle. The molecule can desorb instead, so this doesn't rank gases by how readily they react.", "rates": [{"celsius": 150, "log10_per_second": {"r²SCAN+rVV10": 8.6, "HSE06-D3(BJ)": 8.3, "rev-vdW-DF2": 8.8, "RPBE": null, "ωB97M-V": 9.1}, "spread_in_decades": 0.8}, {"celsius": 250, "log10_per_second": {"r²SCAN+rVV10": 9.4, "HSE06-D3(BJ)": 9.1, "rev-vdW-DF2": 9.5, "RPBE": null, "ωB97M-V": 9.7}, "spread_in_decades": 0.6}, {"celsius": 350, "log10_per_second": {"r²SCAN+rVV10": 9.9, "HSE06-D3(BJ)": 9.7, "rev-vdW-DF2": 10.0, "RPBE": null, "ωB97M-V": 10.2}, "spread_in_decades": 0.5}]}]}, "notes": ["Once the gas had left, the ligand moved to another atom, from Hf112 to Hf104."], "states": {"about": "All of these are r²SCAN+rVV10's, unless a key names another method. An atom's number is its place in the cell, and a bonded neighbour is any atom within about 1.3 times the sum of the covalent radii, which at a saddle can be a mere contact. Energies count from the surface before the step, with any arriving gas far away. An imaginary wavenumber is from DFT's curvature along a direction that the optimiser's model gave, so its size is a lower limit. A slab's gap and edges are those of the whole thin slab at its k-points, surface states and underside included, so they aren't the material's own. Where a molecule has no bound empty level, its LUMO is a state of its box. The dipole is the whole cell's, and is positive where its positive end is on top.", "in_order": [{"state": "the surface before the step", "is": "a minimum", "lengths_Å": {"F125–Hf104": 2.0, "F125–Hf106": 2.35}, "bonded_neighbours_Å": {"Hf104": "O109 1.96, O83 1.98, O91 2.22, F125 2.00, F117 2.05, F94 2.14, F101 2.34", "Hf106": "F128 1.89, F121 2.04, F101 2.18, F94 2.28, F125 2.35, O111 2.14, O93 2.20, O80 2.45, O88 2.58", "Hf112": "F131 1.89, F102 2.18, F119 2.21, F122 2.32, F116 2.42, O109 2.02, O89 2.15, O86 2.17", "F125": "Hf104 2.00, Hf106 2.35"}, "bader_charges_e": {"Hf104": 2.77, "Hf106": 2.82, "Hf112": 2.82, "F125": -0.72}, "gap_eV": {"r²SCAN+rVV10": 5.26, "HSE06-D3(BJ)": 6.45}, "band_edges_from_the_vacuum_eV": {"r²SCAN+rVV10": {"highest_filled": -9.73, "lowest_empty": -4.48}, "HSE06-D3(BJ)": {"highest_filled": -10.62, "lowest_empty": -4.17}}, "dipole_e_Å": 0.02}, {"state": "the arriving gas", "is": "a molecule of AlC₂H₆Cl", "lengths_Å": {"Al133–Cl134": 2.11}, "bonded_neighbours_Å": {"Al133": "C139 1.94, C135 1.94, Cl134 2.11", "Cl134": "Al133 2.11"}, "bader_charges_e": {"Al133": 2.36, "Cl134": -0.85}, "homo_lumo_gap_eV": {"r²SCAN+rVV10": 5.82, "HSE06-D3(BJ)": 6.49}}, {"state": "the adsorbed complex", "is": "a minimum off the path, the lowest that was found with the gas whole, which may lie at another site", "energy_eV": -1.47, "lengths_Å": {"Al133–Cl134": 2.31, "Al133–F127": 1.86, "Cl134–Hf104": 2.66}, "bonded_neighbours_Å": {"Hf104": "O109 1.96, O83 2.08, O91 2.33, F125 2.05, F117 2.06, F94 2.12, F101 2.40, Cl134 2.66", "F127": "Al133 1.86, Hf107 2.04", "Al133": "F127 1.86, C139 1.93, C135 1.94, Cl134 2.31", "Cl134": "Al133 2.31, Hf104 2.66"}, "bader_charges_e": {"Hf104": 2.78, "F127": -0.83, "Al133": 2.42, "Cl134": -0.76, "sum over the atoms from the gas": 0.18}, "gap_eV": {"r²SCAN+rVV10": 2.47, "HSE06-D3(BJ)": 3.42}, "dipole_e_Å": 0.01, "other_bonds_since_the_reactants": "Hf104–Cl134 and F127–Al133 formed, and Hf107–F124 parted"}, {"state": "the path's start", "is": "a minimum", "energy_eV": -1.43, "lengths_Å": {"Cl134–Hf112": 4.4, "Al133–F125": 3.31, "Al133–Cl134": 2.32, "F125–Hf104": 2.05, "F125–Hf106": 2.15}, "other_bonds_since_the_reactants": "Hf104–Cl134 and F130–Al133 formed, and Hf107–F124 parted"}, {"state": "the saddle", "is": "a saddle", "energy_eV": -0.71, "lengths_Å": {"Cl134–Hf112": 3.34, "Al133–F125": 2.02, "Al133–Cl134": 2.84, "F125–Hf104": 2.2, "F125–Hf106": 2.31}, "angles_deg": {"Al133–Cl134–Hf112": 150, "Cl134–Al133–F125": 63, "Hf104–F125–Al133": 116, "Hf106–F125–Al133": 138}, "imaginary_wavenumber_per_cm": 70, "bonded_neighbours_Å": {"Hf104": "O109 1.96, O83 2.10, O91 2.25, F117 2.06, F94 2.10, F125 2.20, F101 2.56, Cl134 2.53", "Hf106": "F128 1.92, F121 2.05, F101 2.19, F94 2.25, F125 2.31, O111 2.14, O93 2.16, O80 2.38, O88 2.53", "Hf112": "F131 1.89, F102 2.18, F119 2.19, F122 2.24, F116 2.47, O109 2.04, O89 2.15, O86 2.21", "F125": "Al133 2.02, Hf104 2.20, Hf106 2.31", "Al133": "F130 1.88, F125 2.02, C135 1.93, C139 1.94, Cl134 2.84", "Cl134": "Hf104 2.53, Al133 2.84"}, "bader_charges_e": {"Hf104": 2.74, "Hf106": 2.83, "Hf112": 2.83, "F125": -0.83, "Al133": 2.43, "Cl134": -0.67}, "gap_eV": {"r²SCAN+rVV10": 2.74, "HSE06-D3(BJ)": 3.7}, "dipole_e_Å": 0.21, "other_bonds_since_the_reactants": "F130–Al133 formed"}, {"state": "the path's end", "is": "a minimum", "energy_eV": -1.05, "lengths_Å": {"Cl134–Hf112": 2.58, "Al133–F125": 1.83, "Al133–Cl134": 3.63, "F125–Hf104": 2.15, "F125–Hf106": 3.05}, "bonded_neighbours_Å": {"Hf104": "O109 1.98, O83 2.09, O91 2.26, F117 2.06, F94 2.12, F125 2.15, F101 2.46, Cl134 2.62", "Hf106": "F128 1.91, F121 2.09, F94 2.21, F101 2.22, O93 2.12, O111 2.12, O80 2.27, O88 2.34", "Hf112": "F131 1.90, F119 2.20, F122 2.25, F102 2.26, O109 2.08, O89 2.19, O86 2.21, Cl134 2.58", "F125": "Al133 1.83, Hf104 2.15", "Al133": "F125 1.83, F130 1.84, C135 1.93, C139 1.94", "Cl134": "Hf112 2.58, Hf104 2.62"}, "bader_charges_e": {"Hf104": 2.76, "Hf106": 2.81, "Hf112": 2.78, "F125": -0.85, "Al133": 2.46, "Cl134": -0.61}, "gap_eV": {"r²SCAN+rVV10": 2.78, "HSE06-D3(BJ)": 3.76}, "dipole_e_Å": 0.25, "other_bonds_since_the_reactants": "Hf104–Cl134 and F130–Al133 formed"}, {"state": "the surface after the step", "is": "a minimum", "lengths_Å": {"Cl134–Hf112": 4.23}, "bonded_neighbours_Å": {"Hf104": "O109 1.97, O83 2.06, O91 2.20, F117 2.06, F94 2.14, F101 2.30, Cl134 2.37", "Hf106": "F128 1.90, F121 2.06, F101 2.19, F94 2.21, O111 2.11, O93 2.15, O80 2.32, O88 2.40", "Hf112": "F131 1.88, F102 2.16, F119 2.19, F122 2.35, F116 2.41, O109 2.00, O89 2.14, O86 2.20", "Cl134": "Hf104 2.37"}, "bader_charges_e": {"Hf104": 2.71, "Hf106": 2.81, "Hf112": 2.82, "Cl134": -0.6}, "gap_eV": {"r²SCAN+rVV10": 4.43, "HSE06-D3(BJ)": 5.42}, "band_edges_from_the_vacuum_eV": {"r²SCAN+rVV10": {"highest_filled": -9.09, "lowest_empty": -4.66}, "HSE06-D3(BJ)": {"highest_filled": -9.77, "lowest_empty": -4.35}}, "dipole_e_Å": -0.09, "other_bonds_since_the_reactants": "Hf104–Cl134 formed"}, {"state": "the leaving gas", "is": "a molecule of AlC₂H₆F", "lengths_Å": {"Al133–F125": 1.66}, "bonded_neighbours_Å": {"F125": "Al133 1.66", "Al133": "F125 1.66, C135 1.94, C139 1.94"}, "bader_charges_e": {"F125": -0.89, "Al133": 2.41}, "homo_lumo_gap_eV": {"r²SCAN+rVV10": 6.15, "HSE06-D3(BJ)": 6.68}}]}, "structures": {"about": "Positions in Å of the reacting groups and the atoms that hold them, with the vacuum along +z. The minima and saddles are r²SCAN+rVV10's. The slab is periodic in its plane, so two bonded atoms may be printed a cell apart.", "the path's start": "O83 5.08 10.19 12.71; O91 3.04 10.96 13.93; F94 7.07 11.13 13.90; F101 6.25 8.52 14.32; Hf104 5.18 10.64 14.74; Hf106 8.29 9.26 14.70; O109 4.72 12.54 14.84; Hf112 5.53 14.38 15.05; F117 4.00 9.00 15.16; F125 6.77 10.13 15.94; F130 5.21 7.68 16.84; Al133 4.96 8.74 18.34; Cl134 4.43 10.75 17.28; C135 6.69 8.93 19.16; H136 6.65 9.59 20.04; H137 7.07 7.96 19.51; H138 7.43 9.35 18.48; C139 3.28 8.13 19.10; H140 3.35 7.09 19.43; H141 3.01 8.72 19.97; H142 2.45 8.20 18.39", "the saddle": "O83 5.11 10.26 12.72; O91 2.97 10.89 13.92; F94 7.05 11.05 14.24; F101 6.18 8.48 14.24; Hf104 5.05 10.72 14.77; Hf106 8.20 9.18 14.72; O109 4.54 12.59 14.48; Hf112 5.47 14.32 15.03; F117 3.94 9.08 15.35; F125 6.46 9.72 16.14; F130 5.37 7.58 16.82; Al133 5.71 9.08 17.90; Cl134 5.06 11.72 17.09; C135 7.36 9.00 18.91; H136 7.20 9.32 19.94; H137 7.74 7.98 18.94; H138 8.15 9.62 18.48; C139 3.92 9.19 18.64; H140 3.68 8.24 19.14; H141 3.85 9.98 19.40; H142 3.12 9.38 17.92", "the path's end": "O83 5.13 10.28 12.76; O91 2.90 10.85 13.89; F94 7.04 11.03 14.48; F101 6.16 8.61 14.39; Hf104 4.97 10.72 14.80; Hf106 8.28 9.20 14.59; O109 4.43 12.57 14.31; Hf112 5.48 14.18 15.08; F117 3.85 9.08 15.36; F125 5.95 9.79 16.46; F130 5.12 7.44 16.91; Al133 5.53 8.87 17.99; Cl134 5.30 12.32 16.85; C135 7.12 8.51 19.02; H136 6.93 8.57 20.10; H137 7.53 7.52 18.81; H138 7.92 9.23 18.79; C139 3.84 9.53 18.65; H140 3.36 8.77 19.28; H141 3.97 10.41 19.28; H142 3.10 9.81 17.88", "the deeper bound state": "O80 -3.96 9.28 12.38; O83 -1.80 -0.81 12.68; O86 -0.28 2.56 13.34; O88 -2.34 11.10 13.62; O89 -3.02 3.65 13.58; O91 -3.89 -0.05 13.87; O93 -3.21 7.30 13.89; F94 0.16 0.04 14.24; F101 -5.70 8.72 14.50; F102 -0.02 4.88 14.36; Hf104 -1.89 -0.38 14.70; Hf105 -1.07 6.96 14.71; Hf106 -3.56 9.27 14.63; O109 -2.24 1.54 14.83; O111 -1.51 8.86 14.83; Hf112 -1.41 3.34 14.97; F116 -2.31 5.34 15.12; F117 -3.10 -1.92 15.36; F119 0.33 2.32 15.71; F121 -2.77 10.68 15.94; F122 -3.43 3.35 15.95; F125 -1.64 6.88 16.75; F128 -3.89 8.31 16.22; F131 -1.05 4.18 16.83; Al133 -1.48 5.57 18.02; Cl134 -0.99 -0.40 16.89; C135 -3.27 5.22 18.65; H136 -3.99 5.02 17.86; H137 -3.30 4.38 19.34; H138 -3.65 6.09 19.20; C139 0.13 5.88 19.05; H140 0.13 6.88 19.50; H141 0.22 5.16 19.87; H142 1.03 5.80 18.44"}, "notes_on_the_results": {"doubts": ["DFT also converged a saddle 0.63 eV lower, on a proposed path that the kept run didn't follow. That may belong to only a part of the step or lead to a poorer product, or the barrier may be that much lower."]}, "run_times": ["search for a molecule's low forms with the learned potential OrbMol-v2, 2 runs (10 atoms): 18 to 21 s each on 8 vCPUs (AMD EPYC).", "search for the step's paths with the learned potential PET-MAD and D3(BJ), 2 runs (142 atoms): 6,763 to 12,780 s each on 16 vCPUs (AMD EPYC).", "r²SCAN+rVV10 relaxation, with the learned potential PET-MAD choosing the steps, 17 runs (132 to 142 atoms): 49 to 315 s each on 16 vCPUs (AMD EPYC, Intel Xeon).", "r²SCAN+rVV10 single point, with a search for lower electronic states, 20 runs (132 to 142 atoms): 105 to 367 s each on 16 vCPUs (AMD EPYC, Intel Xeon).", "r²SCAN+rVV10 relaxation of a molecule in the DFT code, with the learned potential PET-MAD choosing the steps, 4 runs (10 atoms): 19 to 68 s each on 8 vCPUs (AMD EPYC, Intel Xeon).", "r²SCAN+rVV10 single point of a molecule in the DFT code, with a search for lower electronic states, 6 runs (10 atoms): 26 to 88 s each on 8 vCPUs (AMD EPYC, Intel Xeon).", "r²SCAN+rVV10 search for saddles and their ends in the DFT code, with the learned potential PET-MAD choosing the steps, 2 runs (142 atoms): 1,872 to 16,619 s each on 16 vCPUs (AMD EPYC).", "search for the lowest product with the learned potential PET-MAD and D3(BJ) (142 atoms): 318 s on 16 vCPUs (AMD EPYC).", "rev-vdW-DF2 single point of a molecule in the DFT code, with a search for lower electronic states, 5 runs (10 atoms): 18 to 71 s each on 8 vCPUs (AMD EPYC, Intel Xeon).", "RPBE single point of a molecule in the DFT code, with a search for lower electronic states, 5 runs (10 atoms): 11 to 43 s each on 8 vCPUs (AMD EPYC, Intel Xeon).", "HSE06-D3(BJ) single point of a molecule in the DFT code, with a search for lower electronic states, 5 runs (10 atoms): 29 to 72 s each on 8 vCPUs (AMD EPYC, Intel Xeon).", "ωB97M-V single point of a molecule in the DFT code, with a search for lower electronic states, 3 runs (10 atoms): 50 to 123 s each on 8 vCPUs (AMD EPYC).", "rev-vdW-DF2 single point, with a search for lower electronic states, 6 runs (132 to 142 atoms): 56 to 318 s each on 16 vCPUs (AMD EPYC, Intel Xeon).", "RPBE single point, with a search for lower electronic states, 6 runs (132 to 142 atoms): 46 to 303 s each on 16 vCPUs (AMD EPYC, Intel Xeon).", "HSE06-D3(BJ) single point, with a search for lower electronic states, 2 runs (132 atoms): 24 to 28 s each on one H200.", "ωB97M-V single point, with a search for lower electronic states, 2 runs (132 atoms): 51 to 54 s each on one H200.", "HSE06-D3(BJ) single point, with a search for lower electronic states, 2 runs (132 to 142 atoms): 538 to 907 s each on 16 vCPUs (AMD EPYC, Intel Xeon).", "ωB97M-V single point, with a search for lower electronic states, 2 runs (132 to 142 atoms): 4,680 to 6,477 s each on 16 vCPUs (Intel Xeon).", "r²SCAN+rVV10 force constants by finite differences in the DFT code, 8 runs (132 to 142 atoms): 134 to 2,935 s each on 16 vCPUs (AMD EPYC, AMD EPYC 9755, Intel Xeon).", "r²SCAN+rVV10 force constants by finite differences in the DFT code, 3 runs (10 atoms): 207 to 341 s each on 8 vCPUs (AMD EPYC).", "rev-vdW-DF2 single points on 4 structures in the DFT code, with a search for lower electronic states (142 atoms): 623 s on 16 vCPUs (Intel Xeon).", "RPBE single points on 4 structures in the DFT code, with a search for lower electronic states (142 atoms): 284 s on 16 vCPUs (AMD EPYC).", "HSE06-D3(BJ) single points on 4 structures in the DFT code, with a search for lower electronic states (142 atoms): 97 s on one H100.", "ωB97M-V single points on 4 structures in the DFT code, with a search for lower electronic states (142 atoms): 217 s on one H100.", "search for bound states with the learned potential PET-MAD and D3(BJ) (142 atoms): 497 s on 16 vCPUs (AMD EPYC).", "HSE06-D3(BJ) single point, with a search for lower electronic states, 2 runs (132 to 142 atoms): 23 to 28 s each on one H100.", "ωB97M-V single point, with a search for lower electronic states, 2 runs (132 to 142 atoms): 55 to 61 s each on one H100.", "search for low forms with the learned potential PET-MAD and D3(BJ) (132 atoms): 1,632 s on 16 vCPUs (AMD EPYC).", "r²SCAN+rVV10 relaxation of a molecule in the DFT code, with the learned potential OrbMol-v2 choosing the steps, 2 runs (10 atoms): 19 to 28 s each on 16 vCPUs (AMD EPYC).", "a run of the DFT code that needed more memory, 2 runs (10 atoms): 33 to 49 s each on 8 vCPUs (AMD EPYC).", "ωB97M-V single point of a molecule in the DFT code, with a search for lower electronic states, 2 runs (10 atoms): 17 to 19 s each on one H200."]}